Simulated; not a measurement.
{"formula": "LaYCl6", "space_group": "R-3", "property": "Bader charges", "method": {"name": "r²SCAN+rVV10, with Bader's analysis of the density", "program": "our DFT code", "known_error": "In our tests on over 100 crystals, our DFT code's and VASP's mean charges of an element differed by 0.01 e in the median, and by about 0.3 e at most, in perchlorates, where our DFT code's match a calculation with all the electrons."}, "notes": ["A Bader charge is not an oxidation state: in a salt it's usually smaller, and in an alloy it also counts how the atoms share the space.", "Our own script averages the atoms' charges, and gives any maximum of the density on a bond between two like atoms of a non-metal or metalloid to those atoms.", "The remaining notes are on the crystal's structure and ground state.", "The gap of a halide in r²SCAN+rVV10 is typically 25 to 35% too narrow, by our tests."], "structure": {"cell": {"a": 6.571, "c": 18.791}, "sites": [["La", "3a", 0, 0, 0], ["Y", "3b", 0, 0, 0.5], ["Cl", "18f", 0.0133, 0.331, 0.2476]], "relaxed_in": "r²SCAN+rVV10", "starting_structure": "a calculated one from the Alexandria database"}, "values": {"mean_charges_e": {"La": 2.16, "Y": 2.2, "Cl": -0.73}, "mean_basin_volumes_Å3": {"La": 20.9, "Y": 13.9, "Cl": 33.1}}, "ground_state": {"method": "r²SCAN+rVV10", "program": "our DFT code", "energy_above_hull_meV_per_atom": 85, "magnetic_order": "none"}, "run_times": {"this_property": ["Our DFT code, r²SCAN+rVV10 single point with Bader charges (8 atoms, 196 k-points): 19 s on 4 vCPUs (Intel Xeon)."]}}